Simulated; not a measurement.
{"formula": "Cu2MnGaSe4", "space_group": "I-4", "property": "orbital make-up of the electronic states", "method": {"name": "r²SCAN, with Löwdin's projections of the states", "program": "our DFT code", "known_error": "In our tests on 61 crystals, our DFT code and VASP agreed within 0.05 eV on a centre and 1 point on a share nine times in ten, but another choice of orbitals often changes a share by 10 to 60% of itself, and typically moves a centre by 0.1 eV, or by 0.3 for an early metal's d and 0.7 for a metal's p."}, "notes": ["Our DFT code projects the states on free atoms' orbitals, made orthogonal by Löwdin's method, and our own script averages over energy, so counts and shares are approximate.", "A shell's centre is the mean energy of the middle 80% of its filled states, over all its element's atoms, and its marks are the means around their 10% and 90% points. Its count includes its share of the bonds, so a formally empty shell has one too.", "Energies are from the Fermi level, and states are counted down to −12 eV, or −17 for Ga 4s, Ga 4p and Se 4p. A shell may have gaps between its marks, so its centre is a mean and needn't be a level. Weight in a distant band can pull a mark far out, and the centre too.", "Densities of states are of both spins, and are converged to about 5%, except beside narrow peaks and in dips. Those at the Fermi level are averaged over about 0.1 eV, so beside a steep edge they take in its tail.", "The rest of the states lies in shells that aren't named, such as most elements' outer s, or in no orbital, as between the atoms. Most metals' empty p shells aren't projected on, so their neighbours' counts and shares take in part of that weight.", "These states are calculated without spin–orbit coupling, which would split Se 4p.", "The remaining notes are on the crystal's structure and ground state.", "Without a U, r²SCAN can turn an insulating sulfide or selenide with moments into a metal, as r²SCAN did GaV₄S₈ in our tests, though most such metals had no gap in HSE06 either.", "r²SCAN can give a metal moments that are too large, or that the real one lacks, and can choose the wrong order."], "caution": "The crystal's structure or ground state is in some doubt; see the notes after the results.", "values": {"filled_shells": {"Cu 3d": {"electrons_per_atom": 9.7, "centre_eV": -2.05, "lower_mark_eV": -3.6, "upper_mark_eV": -0.8}, "Mn 3d": {"electrons_per_atom": 5.3, "centre_eV": -3.08, "lower_mark_eV": -4.3, "upper_mark_eV": -1.3}, "Ga 4s": {"electrons_per_atom": 1.1, "centre_eV": -7.72, "lower_mark_eV": -14.0, "upper_mark_eV": -4.1}, "Ga 4p": {"electrons_per_atom": 1.7, "centre_eV": null, "lower_mark_eV": null, "upper_mark_eV": -1.6}, "Se 4p": {"electrons_per_atom": 4.8, "centre_eV": -3.32, "lower_mark_eV": -5.4, "upper_mark_eV": -0.8}}, "states_at_the_fermi_level_per_eV_per_atom": 0.38, "mean_states_per_eV_per_atom_in_ranges_from_the_fermi_level": {"−1.5 to 0 eV": 0.89, "−0.3 to 0 eV": 0.34, "0 to 0.3 eV": 0.29, "0 to 1.5 eV": 0.085}, "shares_at_the_fermi_level_percent": {"Se 4p": 54, "Cu 3d": 33, "Mn 3d": 7, "Ga 4p": 1, "the rest": 4}, "states_at_the_fermi_level_per_eV_per_atom_of_its_element": {"Cu 3d": 0.51, "Mn 3d": 0.22, "Ga 4s": 0.009, "Ga 4p": 0.031, "Se 4p": 0.42}}, "structure": {"cell": {"a": 5.594, "c": 11.277}, "sites": [["Cu", "2a", 0, 0, 0], ["Cu", "2c", 0, 0.5, 0.25], ["Mn", "2b", 0, 0, 0.5], ["Ga", "2d", 0, 0.5, 0.75], ["Se", "8g", 0.2413, 0.2446, 0.1272]], "relaxed_in": "r²SCAN", "starting_structure": "a calculated one from the Materials Project"}, "ground_state": {"method": "r²SCAN", "program": "our DFT code", "energy_above_hull_meV_per_atom": 11, "magnetic_order": "ferromagnetic"}, "notes_on_the_results": {"notes": ["Part of Ga 4p lies far down, among the s bands, which pull its lower mark down to −13.4 eV, and can pull its centre too, which comes out at −6.25 eV, so neither is given as a value.", "Within 1.5 eV of the Fermi level the density of states, per eV and atom and averaged over about 0.1 eV, is highest (1.42) at −1.40 eV. It stays above half of that from −2.33 to −0.38 eV, which reaches beyond those 1.5 eV. Unaveraged, it is under 0.002, as in a gap or a very light band, from about +0.72 to +1.42 eV.", "The remaining notes are on the crystal's structure and ground state.", "The Mn ions lie on a symmetry axis and, by a rough count from the net moment, may have their d level partly filled. Uniform strains that split it led to no clearly lower state, but no run started from a Jahn–Teller distortion that alternates from ion to ion. So r²SCAN could have missed a gap that needs such a distortion, or an order of the orbitals or charges."]}, "run_times": {"this_property": ["Our DFT code, r²SCAN single point with density of states (8 atoms, 7×7×7 k-mesh, 13×13×13 k-mesh for the density of states, spin-polarised): 83 s on 16 vCPUs (AMD EPYC)."]}}